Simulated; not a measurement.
{"formula": "CeZn5", "space_group": "P6/mmm", "property": "relaxed structure and formation energy", "method": {"name": "r²SCAN", "program": "dft", "known_error": "On alloys and other crystals with few anions or none in our tests, it missed measured formation enthalpies by 0.05 eV per atom and volumes by 1.5% on average."}, "notes": ["A learned potential took the relaxation's first steps, and DFT finished it. No distortion of lower symmetry was looked for, except any that an order of spins or orbitals brings, so the crystal may be unstable against one.", "The hull is built from a list of measured and predicted phases of these elements, in the same method. Most of those were relaxed by a learned potential and then loosely by DFT, which in a few left the potential's cell as it was.", "The states at the Fermi level are averaged over about 0.1 eV.", "A label such as Zn1 counts that element's sites, in the structure's order.", "The formation energy is relative to fcc Ce and hcp Zn.", "r²SCAN leaves the 4f electron of trivalent Ce at the Fermi level, which can make an insulator a metal. A partly filled 4f shell has several states in r²SCAN, and a calculation can end in one that is up to 0.1 eV per atom above the lowest.", "r²SCAN can give a metal moments that are too large, or that the real one lacks, and can choose the wrong order.", "The moment on Ce is the spin alone, without the orbital moment, which opposes the spin and is usually larger."], "caution": "Some of these results are doubtful; see the notes after them.", "structure": {"cell": {"a": 5.363, "c": 4.201}, "sites": [["Ce", "1a", 0, 0, 0], ["Zn", "2c", "1/3", "2/3", 0], ["Zn", "3g", 0.5, 0, 0.5]], "relaxed_in": "r²SCAN", "before_relaxation": {"source": "a measured one from the Crystallography Open Database", "space_group": "P6/mmm", "cell": {"a": 5.43, "c": 4.28}, "sites": [["Ce", "1a", 0, 0, 0], ["Zn", "2c", "1/3", "2/3", 0], ["Zn", "3g", 0.5, 0, 0.5]]}}, "values": {"formation_energy_eV_per_atom": -0.322, "energy_above_hull_meV_per_atom": 0, "cohesive_energy_eV_per_atom": 2.21, "band_gap_eV": 0.0, "states_at_fermi_level_per_eV_per_atom": 0.4, "unenhanced_sommerfeld_coefficient_mJ_per_K2_per_mol_of_atoms": 0.95, "density_g_per_cm3": 7.41, "volume_Å3_per_atom": 17.44, "magnetic_order": "antiferromagnetic", "kind_of_order_is_decided_in_this_method": false, "net_moment_μB_per_formula_unit": 0.0, "dimensions_of_bonding": 3, "is_polar": false, "nearest_neighbours_Å": {"Zn–Zn": 2.61, "Ce–Zn": 3.1}, "neighbours": {"Ce": "18 Zn (6 at 3.10 and 12 at 3.41 Å)", "Zn1": "9 Zn (6 at 2.61 and 3 at 3.10 Å) and 3 Ce at 3.10 Å", "Zn2": "8 Zn (4 at 2.61 and 4 at 2.68 Å) and 4 Ce at 3.41 Å [icosahedron]"}, "lowest_mixture_of_other_formulas": [{"formula": "CeZn4", "space_group": "Cmcm", "share_of_atoms": 0.583, "formation_energy_eV_per_atom": -0.331, "structure_is_by_analogy": true}, {"formula": "Ce3Zn22", "space_group": "I4_1/amd", "share_of_atoms": 0.417, "formation_energy_eV_per_atom": -0.291, "structure_is_from": "the Materials Project"}], "energy_above_that_mixture_meV_per_atom": -8}, "measured": ["Measured at an unlisted temperature: a = 5.430 Å and c = 4.280 Å (Gignoux et al., Journal of Magnetism and Magnetic Materials 66, 373, 1987; COD 1524410). The relaxed volume is 4.2% smaller.", "Measured: volume 18.21 Å³/atom (diffraction).", "Measured: volume 18.06 Å³/atom (diffraction)."], "notes_on_the_results": {"notes": ["Learned potentials relaxed some other structures of this formula and put them higher, and DFT didn't calculate them, so one may still be lower. The nearest is in space group P6_3/mmc, and is estimated to lie about 30 meV per atom higher.", "The relaxed crystal is itself among the listed phases, one from the Materials Project, and the Materials Project or the COD lists a sample in its space group.", "The magnetic order is undecided, since the states that were compared may fill their orbitals differently."]}, "run_times": {"relaxation_and_ground_state": ["r²SCAN single point, 7 runs: from 11 s (6 atoms, 640 k-points, light settings) to 3.0 min (6 atoms, 1,200 k-points, spin-polarised) on 4 vCPUs, summing to 6.6 min.", "r²SCAN single point, 5 runs (12 atoms, spin-polarised): from 35 s (320 k-points, light settings) to 2.5 min (432 k-points) on 16 vCPUs (AMD EPYC), summing to 6.2 min.", "r²SCAN relaxation (6 atoms, 441 k-points, spin-polarised, 4 steps): 2.7 min on 4 vCPUs (Intel Xeon).", "r²SCAN relaxation, 3 runs (spin-polarised): from 65 s (6 atoms, 1,200 k-points, 4 steps) to 4.8 min (12 atoms, 600 k-points, 5 steps) on 16 vCPUs (AMD EPYC), summing to 11 min.", "r²SCAN single point with band energies, 2 runs (12 atoms, 432 k-points, bands at 210 k-points, spin-polarised): 70 to 76 s each on 16 vCPUs (AMD EPYC).", "Together these used 5.8 vCPU-hours."]}}